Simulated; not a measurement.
{"property": "hyperfine couplings of a paramagnetic defect, as ESR and ENDOR would see them", "host": "4H-SiC", "formula": "SiC", "defect": "N on a site of C next to Si on a site of C", "symbol": "N_C–Si_C", "charge": 0, "spin_S": "1/2", "lies_on": "the hexagonal site of C and the quasi-cubic site of C", "method": "Every coupling is calculated by DFT, and not measured, in the plane-wave PAW program VASP 6.6.1 (a patched build), with the tensors as in Szász, Hornos, Marsman and Gali (Phys. Rev. B 88, 075202). Each is under its method's name: the screened hybrid HSE06; DD-PBE0, an unscreened hybrid with a share of 1/ε∞ = 0.151 of exact exchange (with ε∞ from r²SCAN in our DFT code); the meta-GGA r²SCAN; or the GGA PBEsol. With less exact exchange a trapped carrier tends to spread further. The cell has 160 sites, on r²SCAN's lattice from our DFT code, with the Γ point alone, a cutoff of 400 eV and the PAW files C, N and Si_GW. The starting structure and the spin came from an earlier search over sites, shapes and spins, in r²SCAN and HSE06 in our DFT code. HSE06 relaxed it at that spin, aiming at forces under 0.05 eV/Å. Each method was then made self-consistent at that one structure and spin, from HSE06's orbitals. To show the one k-point's error, which is probably smaller in the hybrids, PBEsol was also run on a 2×2×2 Monkhorst–Pack mesh. The contact term includes VASP's perturbative term for the core's polarisation at C and N, which VASP finds with a GGA's potential in every method. It leaves out the frozen core's polarisation at Si. The calculation is scalar-relativistic, with no spin–orbit coupling, and so has no g shift and no orbital term. It has no vibrations either. Nuclear spins, moments and abundances are from EasySpin's table, after Stone (IAEA INDC(NDS)-0658 and 0650).", "lab_check": "For nuclei other than transition-metal guests' own, the method passed its check against 73 measured couplings of 45 centres: HSE06's median error in a coupling's size was 7%, with 65 within 30%. DD-PBE0's was 7%, r²SCAN's 10% and PBEsol's 19%. HSE06's median error in 16 measured quadrupole couplings' sizes was 8%, and 58 of 71 centres had the point group of their source's model. Signs weren't checked, and many of the measured values were read from abstracts or from others' tables. Another 8 measured centres have no finished calculation.", "known_error": "In tests in HSE06 on a few centres, the largest coupling of the atom with the most spin changed by up to 7% in a cell twice as large (5 centres, in SiC, AlN, Si₃N₄ and HfO₂), by up to 3% with a higher cutoff and finer grids (9 centres), and by under 1% when relaxed further (10). In the first two of those tests, weaker couplings changed by up to 11% and 6%. All of those were at the Γ point. For five more centres in smaller cells of InGaZnO₄, In₂O₃ and ZnO, three of them at a mean-value point, the higher cutoff and finer grids changed none by over 4%. In narrower gaps the spin reaches further, and the errors are larger: for Se⁺ in Si, in PBEsol, 512 sites on a mesh changed the nearest Si's coupling by about 20%, and a weaker one by over a factor of two. Each PAW file was tested on a few small radicals or free ions, against all-electron X2C in PySCF in the same functional, with the coupling's operator by our own code. Each isotope below has VASP's error in a for the worst test with s-like spin, and for the worst with pure p or d spin, whose a comes from polarisation alone, where there was such a test. Those errors are percentages of the all-electron HSE06 value, and a positive one lies on the side away from zero. With p or d spin, much of r²SCAN's and PBEsol's difference from HSE06 in a is this error in the core's treatment, so b and the atoms' spins compare the functionals more fairly. The field gradients weren't tested in that way. Quadrupole couplings of B, Zn, Ga, Ge and In may be somewhat off. Searching 61 defects again, with three times the random moves, found a lower state at 7 of their 183 stable charges (4%).", "definitions": "Couplings are for H = S·A·I, with the state's whole spin S, and include the sign of the isotope's magnetic moment. The isotropic part a is the contact term. The axial part b is half of the dipolar principal value of largest size, so an axial tensor has a + 2b along its axis and a − b across it. At g = 2, 28.0 MHz splits a line by 1 mT. Vzz is the electric field gradient's principal value of largest size, and η is |Vxx − Vyy|/|Vzz|. In the methods other than HSE06, b and Vzz are from the principal values whose axes lie nearest to HSE06's. An atom's spin is the net spin, in electrons, of all the space that is nearer to it than to any other atom, so a vacancy's is shared among its neighbours. The parts by angular momentum are those within its PAW sphere, which misses much of a diffuse orbital and can take in some of a neighbour's. Places are in Å from the defect's middle. They and the axes are in the Cartesian frame of the primitive cell below. A small v is a vacancy.", "notes": ["In the search this charge was never the lowest, at any Fermi level in the gap, so it would be seen only out of equilibrium, as after light or irradiation."], "structure_in_HSE06": {"in_words": "One N lies on a 4-fold site of C, with 4 Si at 1.88 to 1.91 Å. One Si lies on a 4-fold site of C, with 4 Si at 2.15 to 2.19 Å. Those two atoms are 3.09 Å apart.", "atoms_as_element_x_y_z_spin": ["N 0.00 0.85 1.29 0.06", "Si 0.00 -0.85 -1.29 0.01", "Si -0.01 2.66 1.78 0.09", "Si -1.55 -0.07 1.83 0.03", "Si 1.55 -0.07 1.83 0.03", "Si 0.00 1.20 -0.59 0.18", "Si 1.74 -1.94 -0.63 0.01", "Si -1.74 -1.94 -0.64 0.01", "Si 0.00 -0.92 -3.48 0.00"]}, "spin_on_all_atoms_by_element": {"HSE06": {"C": 0.25, "N": 0.06, "Si": 0.69}, "DD-PBE0": {"C": 0.26, "N": 0.06, "Si": 0.69}, "r²SCAN": {"C": 0.26, "N": 0.06, "Si": 0.68}, "PBEsol": {"C": 0.27, "N": 0.05, "Si": 0.67}, "PBEsol on the mesh": {"C": 0.3, "N": 0.05, "Si": 0.65}}, "isotopes": {"¹⁴N": {"I": "1", "γ/2π_MHz/T": 3.078, "Q_barn": 0.02044, "natural_abundance_percent": 99.632, "tests_on_radicals": {"with s-like spin": {"all_electron_a_in_HSE06_MHz": 127, "VASP's_error_percent": {"HSE06": 2, "r²SCAN": 13, "PBEsol": 5}}, "with pure p spin": {"all_electron_a_in_HSE06_MHz": 26.2, "VASP's_error_percent": {"HSE06": 6, "r²SCAN": 67, "PBEsol": 22}}, "VASP's_error_in_b_in_HSE06_percent": 3}}, "²⁹Si": {"I": "1/2", "γ/2π_MHz/T": -8.465, "natural_abundance_percent": 4.6832, "tests_on_radicals": {"with s-like spin": {"all_electron_a_in_HSE06_MHz": -416, "VASP's_error_percent": {"HSE06": 1, "r²SCAN": -5, "PBEsol": 2}}, "with pure p spin": {"all_electron_a_in_HSE06_MHz": -145, "VASP's_error_percent": {"HSE06": 3, "r²SCAN": -15, "PBEsol": 8}}, "VASP's_error_in_b_in_HSE06_percent": -1}}, "¹³C": {"I": "1/2", "γ/2π_MHz/T": 10.708, "natural_abundance_percent": 1.07, "tests_on_radicals": {"with s-like spin": {"all_electron_a_in_HSE06_MHz": 288, "VASP's_error_percent": {"HSE06": 1, "r²SCAN": 9, "PBEsol": 5}}, "with pure p spin": {"all_electron_a_in_HSE06_MHz": 83.2, "VASP's_error_percent": {"HSE06": 5, "r²SCAN": 40, "PBEsol": 19}}, "VASP's_error_in_b_in_HSE06_percent": 3}}}, "about_the_shells": "No symmetry was imposed on the runs. The approximate point group has those of the crystal's operations that keep the nearby atoms within 0.07 Å (0.2 Å in a flexible network, if its bonds match), and the main spins and their couplings within 15%, in HSE06 or on a mesh if one was run. Spins and tensors are averaged over it, since the supercell and its k-point often have less symmetry than the defect. Where they split like nuclei by more than that, the group found is too low. A shell is the nuclei of one element that lie about as far from the defect's middle and whose principal values match within about 5% of the largest, by symmetry or by chance. Its values are their mean, and its place, neighbours and axis are those of one of them. Only the defect's own atoms, those with the most spin and the most strongly coupled are given, and none that lies nearly as close to the defect's image in the next cell. The values are for one frozen structure, whose spin can be gathered on fewer atoms than ESR finds. A real centre that hops or tunnels between like distortions shows their average, and one on another of the host's sites may differ.", "approximate_point_group": "Cs", "shells": [{"nucleus": "¹⁴N", "count": 1, "role": "the defect's own", "place_Å": "0.00 0.85 1.29", "from_the_nearest_atom_with_the_most_spin_Å": 1.91, "neighbours": "4 Si at 1.88 to 1.91 Å", "spin_on_each_atom": {"HSE06": 0.06, "DD-PBE0": 0.058, "r²SCAN": 0.062, "PBEsol": 0.053, "PBEsol on the mesh": 0.053}, "spin_in_its_sphere_in_HSE06": {"s": 0.026, "p": 0.012}, "isotropic_a_MHz": {"HSE06": 87.1, "DD-PBE0": 85.1, "r²SCAN": 84.3, "PBEsol": 78.0, "PBEsol on the mesh": 78.2}, "core's_part_of_a_in_HSE06_MHz": 1.2, "axial_b_MHz": {"HSE06": 0.82, "DD-PBE0": 0.76, "r²SCAN": 0.9, "PBEsol": 0.63, "PBEsol on the mesh": 0.71}, "principal_values_in_HSE06_MHz": [88.7, 86.5, 86.0], "axis_of_b_in_HSE06": "0.00 -0.27 0.96", "quadrupole_coupling_eQVzz/h_MHz": {"HSE06": -0.88, "DD-PBE0": -0.87, "r²SCAN": -0.88, "PBEsol": -0.82, "PBEsol on the mesh": -0.85}, "η_in_HSE06": 0.78}, {"nucleus": "²⁹Si", "count": 1, "role": "the defect's own", "caution": "Some of these results are doubtful; see the notes after them.", "place_Å": "0.00 -0.85 -1.29", "from_the_nearest_atom_with_the_most_spin_Å": 2.17, "neighbours": "4 Si at 2.15 to 2.19 Å", "spin_on_each_atom": {"HSE06": 0.009, "DD-PBE0": 0.009, "r²SCAN": 0.007, "PBEsol": 0.01, "PBEsol on the mesh": 0.009}, "spin_in_its_sphere_in_HSE06": {"s": 0.003, "d": 0.001}, "isotropic_a_MHz": {"HSE06": -27.3, "DD-PBE0": -27.4, "r²SCAN": -25.3, "PBEsol": -27.4, "PBEsol on the mesh": -16.2}, "axial_b_MHz": {"HSE06": -1.37, "DD-PBE0": -1.33, "r²SCAN": -1.48, "PBEsol": -1.17, "PBEsol on the mesh": -1.21}, "principal_values_in_HSE06_MHz": [-30.1, -26.9, -25.0], "axis_of_b_in_HSE06": "0.00 0.26 0.97", "notes_on_the_results": {"caution": ["Between the one k-point and the mesh, PBEsol differs by over a third in this shell's largest hyperfine coupling, so every method is rough there."]}}, {"nucleus": "²⁹Si", "count": 1, "role": "the one with the most spin in HSE06", "place_Å": "0.00 1.20 -0.59", "neighbours": "2 C at 1.87 Å, 1 N at 1.91 Å and 1 Si at 2.17 Å", "spin_on_each_atom": {"HSE06": 0.177, "DD-PBE0": 0.166, "r²SCAN": 0.183, "PBEsol": 0.135, "PBEsol on the mesh": 0.134}, "spin_in_its_sphere_in_HSE06": {"s": 0.013, "p": 0.042, "d": 0.019}, "isotropic_a_MHz": {"HSE06": -110, "DD-PBE0": -101, "r²SCAN": -118, "PBEsol": -81.5, "PBEsol on the mesh": -108}, "axial_b_MHz": {"HSE06": -16.1, "DD-PBE0": -15.1, "r²SCAN": -17.0, "PBEsol": -12.1, "PBEsol on the mesh": -11.6}, "principal_values_in_HSE06_MHz": [-142, -94.3, -92.9], "axis_of_b_in_HSE06": "0.00 0.75 0.66"}, {"nucleus": "²⁹Si", "count": 1, "place_Å": "0.00 0.84 4.32", "from_the_nearest_atom_with_the_most_spin_Å": 4.92, "neighbours": "4 C at 1.88 Å", "spin_on_each_atom": {"HSE06": 0.005, "DD-PBE0": 0.006, "r²SCAN": 0.005, "PBEsol": 0.006, "PBEsol on the mesh": 0.006}, "spin_in_its_sphere_in_HSE06": {"s": 0.004, "d": 0.001}, "isotropic_a_MHz": {"DD-PBE0": -37.2, "PBEsol": -40.4, "PBEsol on the mesh": -31.2}, "axial_b_MHz": {"HSE06": -0.03, "DD-PBE0": -0.02, "r²SCAN": -0.07, "PBEsol": 0.01, "PBEsol on the mesh": 0.0}, "principal_values_in_HSE06_MHz": [-35.5, -35.4, -35.4]}, {"nucleus": "¹³C", "count": 2, "place_Å": "-1.59 1.79 -1.36", "from_the_nearest_atom_with_the_most_spin_Å": 1.87, "neighbours": "4 Si at 1.85 to 1.89 Å", "spin_on_each_atom": {"HSE06": 0.034, "DD-PBE0": 0.032, "r²SCAN": 0.034, "PBEsol": 0.028, "PBEsol on the mesh": 0.029}, "spin_in_its_sphere_in_HSE06": {"s": 0.004, "p": 0.009}, "isotropic_a_MHz": {"HSE06": 25.4, "DD-PBE0": 23.2, "r²SCAN": 30.0, "PBEsol": 17.6, "PBEsol on the mesh": 16.8}, "core's_part_of_a_in_HSE06_MHz": -1.43, "axial_b_MHz": {"HSE06": 2.35, "DD-PBE0": 2.26, "r²SCAN": 2.47, "PBEsol": 1.97, "PBEsol on the mesh": 1.93}, "principal_values_in_HSE06_MHz": [30.1, 23.2, 22.9], "axis_of_b_in_HSE06": "0.77 -0.04 0.63"}, {"nucleus": "²⁹Si", "count": 1, "place_Å": "-0.01 2.66 1.78", "from_the_nearest_atom_with_the_most_spin_Å": 2.78, "neighbours": "3 C at 1.87 to 1.90 Å and 1 N at 1.88 Å", "spin_on_each_atom": {"HSE06": 0.094, "DD-PBE0": 0.09, "r²SCAN": 0.095, "PBEsol": 0.079, "PBEsol on the mesh": 0.07}, "spin_in_its_sphere_in_HSE06": {"s": 0.001, "p": 0.019, "d": 0.013}, "isotropic_a_MHz": {"PBEsol": -14.2, "PBEsol on the mesh": -11.3}, "axial_b_MHz": {"HSE06": -6.93, "DD-PBE0": -6.81, "r²SCAN": -6.93, "PBEsol": -6.13, "PBEsol on the mesh": -5.23}, "principal_values_in_HSE06_MHz": [-21.6, -1.62, -0.01], "axis_of_b_in_HSE06": "0.00 0.59 0.80"}, {"nucleus": "¹³C", "count": 2, "place_Å": "3.04 0.84 1.17", "from_the_nearest_atom_with_the_most_spin_Å": 3.53, "neighbours": "4 Si at 1.87 to 1.91 Å", "spin_on_each_atom": {"HSE06": 0.004, "DD-PBE0": 0.004, "r²SCAN": 0.004, "PBEsol": 0.005, "PBEsol on the mesh": 0.006}, "spin_in_its_sphere_in_HSE06": {"s": 0.003, "p": -0.001}, "isotropic_a_MHz": {"HSE06": 19.6, "DD-PBE0": 20.2, "r²SCAN": 19.6, "PBEsol": 21.6, "PBEsol on the mesh": 25.0}, "core's_part_of_a_in_HSE06_MHz": 0.81, "axial_b_MHz": {"HSE06": 0.22, "DD-PBE0": 0.22, "r²SCAN": 0.2, "PBEsol": 0.19, "PBEsol on the mesh": 0.19}, "principal_values_in_HSE06_MHz": [20.1, 19.6, 19.2], "axis_of_b_in_HSE06": "0.96 -0.20 0.22"}, {"nucleus": "¹³C", "count": 1, "place_Å": "0.00 6.17 1.16", "from_the_nearest_atom_with_the_most_spin_Å": 5.26, "neighbours": "4 Si at 1.88 to 1.89 Å", "spin_on_each_atom": {"HSE06": 0.004, "DD-PBE0": 0.004, "r²SCAN": 0.004, "PBEsol": 0.005, "PBEsol on the mesh": 0.005}, "spin_in_its_sphere_in_HSE06": {"s": 0.002}, "isotropic_a_MHz": {"HSE06": 18.4, "DD-PBE0": 19.2, "r²SCAN": 18.3, "PBEsol": 21.5, "PBEsol on the mesh": 21.9}, "core's_part_of_a_in_HSE06_MHz": 0.6, "axial_b_MHz": {"HSE06": 0.16, "DD-PBE0": 0.15, "r²SCAN": 0.17, "PBEsol": 0.12, "PBEsol on the mesh": 0.18}, "principal_values_in_HSE06_MHz": [18.8, 18.3, 18.2], "axis_of_b_in_HSE06": "0.00 0.98 0.20"}], "agreement_between_methods": {"about": "Each is against HSE06. The overlap is 1 − Σ|s − s′|/Σ(|s| + |s′|) over all atoms, and is 1 where their spins are the same. The counts and the mean are over the shells above that have a principal value of 5 MHz or more in HSE06, and the mean is of the changes' sizes, in the principal value whose axis lies nearest to that of HSE06's largest.", "DD-PBE0": {"overlap_of_the_atoms'_spins": 0.97, "shells_with_the_same_sign_of_a": "8 of 8", "same_strongest_shell": true, "mean_change_in_the_largest_principal_value_percent": 4}, "r²SCAN": {"overlap_of_the_atoms'_spins": 0.98, "shells_with_the_same_sign_of_a": "8 of 8", "same_strongest_shell": true, "mean_change_in_the_largest_principal_value_percent": 6}, "PBEsol": {"overlap_of_the_atoms'_spins": 0.9, "shells_with_the_same_sign_of_a": "8 of 8", "same_strongest_shell": true, "mean_change_in_the_largest_principal_value_percent": 16}}, "host_crystal": {"space_group": "P6_3mc", "primitive_cell_Å": ["3.0779 0.0000 0.0000", "-1.5390 2.6655 0.0000", "0.0000 0.0000 10.0772"], "supercell_matrix": [[0, 4, 0], [2, -1, -1], [-5, -2, 0]], "nearest_image_Å": 12.3}, "run_times": ["a rough start in PBEsol or PBEsol+U, an HSE06 relaxation, and the couplings in HSE06 and then in the three other methods, and in PBEsol on a mesh, in VASP (160 atoms): 3,105 s on 16 vCPUs (Intel Xeon)."]}